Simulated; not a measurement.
{"formula": "SrCuMgF6", "space_group": "C2/c", "property": "orbital make-up of the electronic states", "method": {"name": "r²SCAN+U (U = 3 eV on Cu), with Löwdin's projections of the states", "program": "our DFT code", "known_error": "In our tests on eleven compounds of Cr to Ni, VASP's U, which acts on other orbitals than our DFT code's, gave the d states 1 to 9 points more of the valence edge, in one made the lowest empty state another band's, and moved the d states' centre up by up to 0.4 eV and the anion's p down by up to 0.6 in the five where those were compared, while another choice of orbitals often changes a share by 10 to 60% of itself."}, "notes": ["Our DFT code projects the states on free atoms' orbitals, made orthogonal by Löwdin's method, and our own script averages over energy, so counts and shares are approximate.", "A shell's centre is the mean energy of the middle 80% of its filled states, over all its element's atoms, and its marks are the means around their 10% and 90% points. Its count includes its share of the bonds, so a formally empty shell has one too.", "What a shell has below the lowest energy that is counted, as in the 2s bands of N, O and F, is left out, so its count can be short.", "Energies are from the valence-band top, and states are counted down to −12 eV. A shell may have gaps between its marks, so its centre is a mean and needn't be a level. Weight in a distant band can pull a mark far out, and the centre too.", "The U lowers the filled states of the shell that it acts on and raises the empty ones, so these figures depend on its size.", "The shares of the highest filled and the lowest empty state are means over any states that are degenerate with them. Those within 0.3 eV can differ, since a flatter band nearby can outweigh that state.", "The rest of the states lies in shells that aren't named, such as most elements' outer s, or in no orbital, as between the atoms. Most metals' empty p shells aren't projected on, so their neighbours' counts and shares take in part of that weight.", "The empty d shell of Sr is projected on for the shares, and not for the counts.", "The d shell of Sr is wide enough to take in part of the neighbours' states, so its weight in the filled states can be too high.", "The remaining notes are on the crystal's structure and ground state.", "In our tests on five chlorides and bromides, the gap in r²SCAN with a U was up to 1.5 eV too narrow. We have tested no fluoride, whose gap may be several eV too narrow.", "r²SCAN+U can choose the wrong magnetic order, or give one to a crystal that really has none.", "With a U, an order of the d orbitals can distort a crystal far more than it really does."], "caution": "The crystal's structure or ground state is in some doubt; see the notes after the results.", "structure": {"cell": {"a": 5.166, "b": 9.246, "c": 10.43, "beta": 91.26}, "sites": [["Sr", "4a", 0, 0, 0], ["Cu", "4e", 0, 0.334, 0.25], ["Mg", "4e", 0, 0.6658, 0.25], ["F", "8f", 0.1371, 0.4908, 0.6436], ["F", "8f", 0.1879, 0.1799, 0.6502], ["F", "8f", 0.1897, 0.184, 0.1389]], "relaxed_in": "r²SCAN+U (U = 3 eV on Cu)", "starting_structure": "a calculated one from the Alexandria database"}, "values": {"filled_shells": {"Cu 3d": {"electrons_per_atom": 9.1, "centre_eV": -3.03, "lower_mark_eV": -5.2, "upper_mark_eV": -0.8}, "F 2p": {"electrons_per_atom": 5.8, "centre_eV": -2.97, "lower_mark_eV": -4.6, "upper_mark_eV": -1.7}}, "shares_within_0.3_eV_of_the_valence_band_top_percent": {"Cu 3d": 56, "F 2p": 42, "Sr 4d": 1, "the rest": 2}, "shares_within_0.3_eV_of_the_conduction_band_bottom_percent": {"Cu 3d": 80, "F 2p": 16, "Sr 4d": 1, "the rest": 3}, "shares_of_the_highest_filled_state_percent": {"Cu 3d": 54, "F 2p": 45, "the rest": 2}, "shares_of_the_lowest_empty_state_percent": {"Cu 3d": 81, "F 2p": 15, "Sr 4d": 1, "the rest": 3}, "other_spins_edge_below_the_valence_band_top_eV": 0.54, "other_spins_edge_above_the_conduction_band_bottom_eV": 2.75, "top_and_bottom_have_opposite_spins": false}, "ground_state": {"method": "r²SCAN+U", "program": "our DFT code", "energy_above_hull_meV_per_atom": 39, "magnetic_order": "ferromagnetic", "kind_of_order_is_decided_in_this_method": false}, "notes_on_the_results": {"notes": ["The remaining notes are on the crystal's structure and ground state.", "The crystal's relaxation began in space group P-31c with 18 atoms in the primitive cell, and didn't keep that symmetry.", "The magnetic order is undecided, since the lowest states are too close to rank with confidence.", "The gap depends on the order: in r²SCAN+U and on the same k-points, another state, with opposed spins and no net moment, has a gap that is 0.06 eV wider.", "The electrons with a U may settle in several states, and this is the lowest that a search found in this cell."]}, "run_times": {"this_property": ["Our DFT code, r²SCAN+U single point with density of states, 2 runs (18 atoms, 108 k-points, 864-point k-mesh for the density of states, spin-polarised): 76 to 80 s each on 16 vCPUs (AMD EPYC).", "Of these, the runs added for the analysis of the shells (methods run: r²SCAN+U) used 20 vCPU-minutes.", "Of these, the runs added for the analysis of the band edges (methods run: r²SCAN+U) used 21 vCPU-minutes.", "A calculation may also rest on runs that weren't added for it."]}}